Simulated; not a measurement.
{"fragment": "CH3CHI", "formula": "C2H4I", "covered_by": "PhEt*, 3 in the cell, or 1.7 a nm²", "abbreviations": {"PhEt": "ethylbenzene, C8H10"}, "face": "Mo(110)", "about": "Part of a network of reactions for the thermal atomic layer deposition of Mo on itself. The slab was cut from the crystal at rev-vdW-DF2's lattice (a = 3.149 Å), and is 6.7 Å thick, with its lowest 50% of atoms held. In rev-vdW-DF2's tests of this slab with Cl, CO and an adatom, a finer k-mesh than the energies' moved an energy of adsorption by up to 0.03 eV (1.5%), a wider cell (where the site was the same) by 0.02 eV (0.8%), and more held layers by 0.02 eV (0.9%), where the percentages are of those energies' mean size. ", "method": "Plane-wave PAW DFT in our DFT code. rev-vdW-DF2 made the structures and vibrations, from starts that learned potentials proposed, and r²SCAN+rVV10, optB88-vdW and RPBE are single points on those structures. optB88-vdW is close kin to rev-vdW-DF2, so their agreement shows little. RPBE has no dispersion, so it binds large fragments too weakly, to the slab and to each other. A star marks what is adsorbed. Energies are electronic, with no zero-point energy unless they say so. PET-MAD ran with D3 dispersion. The slab is Mo100, with its lowest 50 atoms held, in a cell of 1.75 nm² by 27.5 Å, with a dipole correction. Its k-mesh is 2×2 shifted for structures and 3×3 for energies, which are extrapolated from a Gaussian smearing of 0.2 eV. Each energy had a search for lower electronic states. rev-vdW-DF2's also tested for a magnet, and the other methods have spin only where it found one. In a bond or a structure the slab's atoms are marked (s) and the layer's (l), and z is from the slab's highest atom under the layer alone. Atoms count as bonded within 1.22 times the sum of their covalent radii plus 0.1 Å, and hollows of different stacking aren't told apart. Wavenumbers are with the slab held still, so by the reduced mass the stretch of a bond to one of its atoms is too low, by up to about half where that atom is much the lighter. The layer is held still too, so the stretch of a heavy atom's bond to one of its light atoms can be several times too low. The layer's copies are spectators, and whatever the equation names is added to them. Every structure has that same count, which stay whole on the slab but are arranged anew, and its energy is taken against the layer alone, as its own search arranged it, which needn't be the lowest way. What is added can squeeze the spectators into the rest of a small cell, which can cost more than on a wide face at this coverage. Only a metal atom that is added, bare or in a complex, may bond to spectators, and not if one of its ligands is their like. Any other bond to one counts as another species, and so as another step. Whether such a layer would form, or last at a process's temperature, isn't tested here.", "the_layer_alone_in_rev-vdW-DF2": {"copies_by_their_bonds": {"C to 1 Mo (×3); C to 2 Mo (×2); C to 3 Mo": 3}}, "known_errors": ["Against 9 binding energies of H, O and small molecules on Ru, Rh and Ir, derived from measurements, the mean absolute error was 0.33 eV (29% of the mean size) in rev-vdW-DF2, 0.49 (43%) in r²SCAN+rVV10, 0.33 (29%) in optB88-vdW and 0.29 (25%) in RPBE. In rev-vdW-DF2, all of them were too strong. RPBE's error is mostly that of NH₃ and two alkanes, which it binds too weakly or not at all. In rev-vdW-DF2, 7 differences between them of over 0.2 eV (0.61 on average) were 25% off, and 100% had the right sign. So rev-vdW-DF2 missed our pass mark (0.2 eV and 25%, with differences under 50% off and 85% right in sign). Trends between faces are barely tested. No measured case had a halogen, a precursor or a large ligand, or was on Mo or a compound.", "That check is of clean faces. Among spectators only two values were checked, water's binding among O on Ru and CO's barrier to burning among O on Rh (with 0.44 of a layer, against the measured 0.5), and the mean absolute error was 0.18 eV (20% of the mean size) in rev-vdW-DF2, 0.33 (37%) in r²SCAN+rVV10, 0.18 (21%) in optB88-vdW and 0.27 (30%) in RPBE. These are too few for a pass.", "A lower arrangement may exist. A fragment that is no step's reactant has seldom had such a start.", "Of 161 random states and tops on covered faces, a search twice as long from another seed found one lower by over 0.1 eV for 29 (18%), by 1.12 eV at most, and only a higher one for 25. It found one for 1 of the 2 that had none.", "In 14 random cases with no spin in the narrower cells, VASP's r²SCAN+rVV10 gave the saddles' heights over their two ends within 0.008 eV of this program's on average (1.0% of their mean size), and 0.04 eV at worst."], "search": "The learned potential PET-MAD relaxed 56 starts, and then 48 changes to the lowest. Some were set aside, as it broke up (45 starts); a spectator broke up (3 starts). Another learned potential relaxed the lowest again. DFT relaxed 4 of the proposed structures.", "reaction": "2 CH4(g) + HI(g) → CH3CHI* + 2.5 H2(g)", "its_energy_eV": {"covered": {"rev-vdW-DF2": 2.44, "r²SCAN+rVV10": 2.58, "optB88-vdW": 2.33, "RPBE": 3.89, "range": "1.56 eV, 56% of their mean size (0.25 eV without RPBE)", "signs": "agree"}}, "in_rev-vdW-DF2": {"bonded": "I to 1 Mo", "bonds_to_the_slab_Å": {"I7–Mo(s)": [2.8]}, "own_bonds_Å": {"C1–H2": 1.1, "C1–H3": 1.11, "C1–H4": 1.11, "C1–C5": 1.51, "C5–H6": 1.11, "C5–I7": 2.24}, "bader_charge_e": -0.47, "bader_charges_e": {"C1": 0.02, "H2": -0.01, "H3": -0.02, "H4": 0.0, "C5": -0.33, "H6": -0.02, "I7": -0.11}, "work_function_eV": {"the_layer_alone": 3.58, "with_it": 3.76}, "wavenumbers_cm-1": "31 59 85 96 97 183 224 231 338 764 893 945 1005 1189 1332 1401 1434 2859 2910 2914 2970", "to_the_nearest_spectators_Å": ["C5–H(l) 2.25", "I7–H(l) 2.72", "I7–H(l) 2.83"], "structure_Å": "C1 0.00 0.00 4.75; H2 -1.04 -0.16 4.43; H3 -0.01 0.79 5.53; H4 0.33 -0.93 5.25; C5 0.94 0.22 3.59; H6 1.95 0.46 3.96; I7 0.46 2.17 2.60; Mo(s) -0.05 1.72 -0.12; H(l) -0.25 -1.31 2.45; H(l) 3.08 1.58 2.15; H(l) -1.23 4.39 2.11"}, "notes": ["On the clean face it relaxed to CH3CH* + I*.", "Some of the clean face's values are from a cell of another width."], "doubts": ["Some of these results are doubtful; see the notes after them."], "notes_on_the_results": {"doubts": ["In rev-vdW-DF2 1 of 4 starts of CH3CHI* didn't stay as they were. The lowest of those became CH3CH* + I*, 2.97 eV below the given state, which may be short-lived."]}, "run_times": ["a search for a fragment's layers with the learned potential PET-MAD (226 atoms): 3,383 s on 16 vCPUs (AMD EPYC).", "anneals by molecular dynamics, and relaxations with a learned potential, and not DFT (154 atoms): 136 s on one shared H100.", "relaxations with a learned potential, and not DFT, 2 runs (154 to 161 atoms): 2 to 4 s each on one shared H100.", "rev-vdW-DF2 relaxation of a slab in our DFT code, 9 runs (154 to 161 atoms): 256 to 1,935 s each on 16 vCPUs (AMD EPYC, Intel Xeon).", "a run of our DFT code that needed more memory, 2 runs (154 to 161 atoms): 186 to 460 s each on 16 vCPUs (AMD EPYC, Intel Xeon).", "rev-vdW-DF2 single point on a slab in our DFT code, with a search for lower electronic states, 2 runs (154 to 161 atoms): 259 to 430 s each on 32 vCPUs (AMD EPYC).", "a search for a fragment's poses with the learned potential PET-MAD (107 atoms): 420 s on 16 vCPUs (AMD EPYC).", "a search for a fragment's poses among spectators with the learned potential PET-MAD (161 atoms): 912 s on 16 vCPUs (AMD EPYC).", "r²SCAN+rVV10 single point on a slab in our DFT code, with a search for lower electronic states, 2 runs (154 to 161 atoms): 314 to 1,123 s each on 16 vCPUs (AMD EPYC, Intel Xeon).", "optB88-vdW single point on a slab in our DFT code, with a search for lower electronic states, 2 runs (154 to 161 atoms): 116 to 128 s each on 16 vCPUs (AMD EPYC).", "RPBE single point on a slab in our DFT code, with a search for lower electronic states, 2 runs (154 to 161 atoms): 92 to 172 s each on 16 vCPUs (AMD EPYC, Intel Xeon).", "rev-vdW-DF2 single point on a slab in our DFT code, with a search for lower electronic states (154 atoms): 88 s on 16 vCPUs (AMD EPYC).", "rev-vdW-DF2 force constants of an adsorbate by finite differences in our DFT code, 2 runs (161 atoms): 1,234 to 1,586 s each on 16 vCPUs (Intel Xeon)."]}